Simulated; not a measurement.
{"formula": "NpRh3", "space_group": "Pm-3m", "property": "a calculation that gave no result", "of": {"calculation": "harmonic phonons", "settings": {"functional": "r2SCAN", "listed": true, "wide": true}}, "method": {"name": "harmonic phonons, for the crystal as relaxed in r²SCAN", "program": "dft"}, "notes": ["The remaining notes are on the crystal's structure and ground state.", "A partly filled 5f shell has several states in r²SCAN, and a calculation can end in one that is up to 0.1 eV per atom above the lowest, with another gap and another ranking of the magnetic orders. In our tests, r²SCAN's volumes for metals with moments on uranium, plutonium or americium ran from 6% too small to 15% too large.", "The ground state's moments on neptunium are the spins alone, without the orbital moments that spin–orbit coupling brings. The real moments on neptunium, and their order, may be quite different, and in many such metals they vanish.", "DFT can miss strong correlation in the 5f bands of neptunium, so the real states at the Fermi level may be quite different.", "r²SCAN can give a metal moments that are too large, or that the real one lacks, and can choose the wrong order."], "caution": "Some of these results are doubtful; see the notes after them.", "structure": {"cell": {"a": 4.02}, "sites": [["Np", "1a", 0, 0, 0], ["Rh", "3c", 0, 0.5, 0.5]], "relaxed_in": "r²SCAN", "starting_structure": "a measured one from the Crystallography Open Database"}, "ground_state": {"method": "r²SCAN", "program": "dft", "energy_above_hull_meV_per_atom": 0, "magnetic_order": "antiferromagnetic"}, "notes_on_the_results": {"notes": ["The spectrum isn't settled, since shifts of the atoms by about 0.003 Å changed the energy or the moments by more than harmonic forces allow.", "The remaining notes are on the crystal's structure and ground state.", "In its magnetic order, a distortion strains the crystal by up to 0.3%, which is averaged out in the structure that is given."]}, "run_times": {"this_calculation": ["r²SCAN single point, 6 runs (8 atoms, 1,000 k-points, spin-polarised): 65 s to 13 min each on 16 vCPUs (Intel Xeon), summing to 47 min.", "r²SCAN single point (8 atoms, 1,000 k-points, spin-polarised): 44 min on 32 vCPUs (Intel Xeon).", "r²SCAN single point, with its SCF unconverged, 2 runs (8 atoms, 1,000 k-points, spin-polarised): 13 to 17 min each on 16 vCPUs.", "Together these used 44 vCPU-hours."]}}